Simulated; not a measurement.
{"formula": "MgTaN2", "space_group": "I4_1/amd", "property": "Bader charges", "method": {"name": "r²SCAN, with Bader's analysis of the density", "program": "our DFT code", "known_error": "In our tests on over 100 crystals, our DFT code's and VASP's mean charges of an element differed by 0.01 e in the median, and by about 0.3 e at most, in perchlorates, where our DFT code's match a calculation with all the electrons."}, "notes": ["A Bader charge is not an oxidation state: in a salt it's usually smaller, and in an alloy it also counts how the atoms share the space.", "Our own script averages the atoms' charges, and gives any maximum of the density on a bond between two like atoms of a non-metal or metalloid to those atoms.", "Electrons between the atoms, as in an electride, count as an atom's unless the density has a maximum there.", "The values leave out spin–orbit coupling."], "caution": "The crystal's structure or ground state is in some doubt; see the notes after the results.", "values": {"mean_charges_e": {"Mg": 1.72, "Ta": 2.27, "N": -1.99}, "mean_basin_volumes_Å3": {"Mg": 4.3, "Ta": 10.5, "N": 12.9}}, "structure": {"origin_choice": 2, "cell": {"a": 4.287, "c": 8.845}, "sites": [["Mg", "4a", 0, 0.75, 0.125], ["Ta", "4b", 0, 0.25, 0.375], ["N", "8e", 0, 0.25, 0.1236]], "relaxed_in": "r²SCAN", "starting_structure": "a calculated one from the Materials Project"}, "ground_state": {"method": "r²SCAN", "program": "our DFT code", "energy_above_hull_meV_per_atom": 72, "magnetic_order": "none"}, "notes_on_the_results": {"notes": ["The remaining notes are on the crystal's structure and ground state.", "Learned potentials relaxed some other structures of this formula and put them higher, and DFT didn't calculate them, so one may still be lower."]}, "run_times": {"this_property": ["Our DFT code, r²SCAN single point with Bader charges (8 atoms, 1,024 k-points): 14 s on 4 vCPUs (AMD EPYC)."]}}